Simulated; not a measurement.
{"formula": "Mg3OsO6", "space_group": "R-3", "property": "band gap", "method": {"name": "HSE06, without phonons or spin–orbit coupling", "program": "dft", "known_error": "In our tests HSE06 and r²SCAN disagreed on which magnets are half-metals, as on Co₂MnSi and Co₂FeSi, and we have no test of one spin's gap against measurement."}, "notes": ["HSE06 exaggerates a metal's splitting of the spins, and can make a half-metal of one that really has no such gap, or no moments.", "The calculation keeps the crystal's symmetry, so it could miss a gap that needs orbitals or charges to order, or atoms to pair.", "Spin–orbit coupling, which is left out, can open a gap in a partly filled 4d or 5d shell.", "The remaining notes are on the crystal's structure and ground state.", "Without a U, r²SCAN can turn an insulating oxide or halide with moments into a metal.", "The magnetic orders were compared without spin–orbit coupling, which is strong on Os, and can change which is lowest.", "r²SCAN can give a metal moments that are too large, or that the real one lacks, and can choose the wrong order."], "caution": "Some of these results are doubtful; see the notes after them.", "values": {"band_gap_eV": 0.0, "gap_of_one_spin_eV": 2.97}, "structure": {"cell": {"a": 8.583, "c": 10.158}, "sites": [["Mg", "18f", 0.0403, 0.2665, 0.2066], ["Os", "3a", 0, 0, 0], ["Os", "3b", 0, 0, 0.5], ["O", "18f", 0.0213, 0.1864, 0.8839], ["O", "18f", 0.0237, 0.1977, 0.3982]], "relaxed_in": "r²SCAN", "starting_structure": "a calculated one from the Alexandria database"}, "ground_state": {"method": "r²SCAN", "program": "dft", "energy_above_hull_meV_per_atom": 23, "band_gap_eV": 0.0, "band_gap_with_spin_orbit_eV": 0.0, "magnetic_order": "ferromagnetic"}, "notes_on_the_results": {"notes": ["It is a half-metal in HSE06: the minority spin has a gap of 2.97 eV, with the Fermi level about 2.0 eV above the gap's lower edge.", "HSE06's state is the lower of two that were found with the d or f orbitals filled differently, by 1 meV per atom.", "In r²SCAN it is a half-metal too.", "The remaining notes are on the crystal's structure and ground state.", "The Os ions lie on a symmetry axis and, by a rough count from the net moment, may have their d level partly filled. Uniform strains that split it led to no clearly lower state, but no run started from a Jahn–Teller distortion that alternates from ion to ion. So r²SCAN could have missed a gap that needs such a distortion, or an order of the orbitals or charges."]}, "run_times": {"this_property": ["HSE06 single point with band energies (20 atoms, 81 k-points, bands at 9 k-points, spin-polarised): 62 s on 16 vCPUs (AMD EPYC).", "PBEsol+U single point, 8 runs (20 atoms, 3×3×3 k-mesh, spin-polarised): 9 to 43 s each on 4 vCPUs, summing to 2.2 min.", "PBEsol+U search for the lowest filling of the orbitals (20 atoms, 3×3×3 k-mesh, spin-polarised, light settings): 2.4 min on 4 vCPUs (Intel Xeon 6975P-C).", "HSE06 single point with band energies (20 atoms, 81 k-points, bands at 9 k-points, spin-polarised): 7.5 min on 16 vCPUs (AMD EPYC 9R45).", "Together these used 2.6 vCPU-hours."]}}